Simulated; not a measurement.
{"formula": "CaFe2Ga2C", "space_group": "P4/mmm", "property": "relaxed structure and formation energy", "method": {"name": "r²SCAN", "program": "dft", "known_error": "On magnetic metals in our tests, it missed measured formation enthalpies by 0.08 eV per atom and volumes by 2% on average. Its competing phases and elements may have used any of our builds. Put on one zero, their energies agreed within 0.13 meV per atom in nine of ten, but about one magnetic run in fifty ended in another state."}, "notes": ["A learned potential took the relaxation's first steps, and DFT finished it. No distortion of lower symmetry was looked for, except any that an order of spins or orbitals brings, so the crystal may be unstable against one.", "The hull is built from a list of measured and predicted phases of these elements, in the same method. Most of those were relaxed by a learned potential and then loosely by DFT, which in a few left the potential's cell as it was.", "In our tests the cohesive energies of 22 transition metals missed by 0.4 eV per atom on average, and a compound carries its elements' errors in proportion.", "The states at the Fermi level are averaged over about 0.1 eV.", "Our list of phases has no other structure of this formula, so none was compared.", "r²SCAN puts the magnetic metals Cr, Fe and Co too low in energy beside many of their compounds, so one that has been made can seem unstable, most of all where that element is among its competing phases. In our tests, the formation energies of CoSb, Co₂P, Zr₂Co, HfCo₂, FeGe, FeSi and Cr₃Si lay about 0.1 to 0.2 eV per atom above measured ones, but those of Pt's alloys with Cr or Fe (CrPt₃, FePt, FePt₃ and Fe₃Pt) lay about as far below.", "r²SCAN can give a metal moments that are too large, or that the real one lacks, and can choose the wrong order."], "caution": "Some of these results are doubtful; see the notes after them.", "structure": {"cell": {"a": 3.898, "c": 5.661}, "sites": [["Ca", "1a", 0, 0, 0], ["Fe", "2e", 0, 0.5, 0.5], ["Ga", "2h", 0.5, 0.5, 0.2236], ["C", "1b", 0, 0, 0.5]], "relaxed_in": "r²SCAN", "before_relaxation": {"source": "a calculated one from the Alexandria database", "space_group": "P4/mmm", "cell": {"a": 3.837, "c": 5.693}, "sites": [["Ca", "1a", 0, 0, 0], ["Fe", "2e", 0, 0.5, 0.5], ["Ga", "2h", 0.5, 0.5, 0.2283], ["C", "1b", 0, 0, 0.5]]}}, "values": {"formation_energy_eV_per_atom": -0.142, "energy_above_hull_meV_per_atom": 168, "cohesive_energy_eV_per_atom": 4.26, "band_gap_eV": 0.0, "states_at_fermi_level_per_eV_per_atom": 0.28, "unenhanced_sommerfeld_coefficient_mJ_per_K2_per_mol_of_atoms": 0.67, "density_g_per_cm3": 5.85, "volume_Å3_per_atom": 14.34, "magnetic_order": "antiferromagnetic", "kind_of_order_is_decided_in_this_method": true, "net_moment_μB_per_formula_unit": 0.0, "dimensions_of_bonding": 3, "is_polar": false, "nearest_neighbours_Å": {"Fe–C": 1.95, "Fe–Ga": 2.5, "Ca–C": 2.83}, "neighbours": {"Ca": "2 C at 2.83 Å and 8 Ga at 3.03 Å", "Fe": "2 C at 1.95 Å (180° apart), 4 Ga at 2.50 Å and 4 Fe at 2.76 Å", "Ga": "4 Fe at 2.50 Å, 1 Ga at 2.53 Å and 4 Ca at 3.03 Å", "C": "4 Fe at 1.95 Å and 2 Ca at 2.83 Å [CFe₄Ca₂ octahedron, uneven bonds]"}, "shortest_distances_of_other_pairs_Å": {"Ca–Fe": 3.44, "Ca–Ca": 3.9}, "lowest_mixture_of_other_formulas": [{"formula": "CaGa2", "space_group": "P6_3/mmc", "share_of_atoms": 0.333, "formation_energy_eV_per_atom": -0.601, "structure_is_from": "the Materials Project"}, {"formula": "Fe5Ga", "space_group": "C2/m", "share_of_atoms": 0.333, "formation_energy_eV_per_atom": -0.09, "structure_is_by_analogy": true}, {"formula": "CaGaC3", "space_group": "P6/mmm", "share_of_atoms": 0.278, "formation_energy_eV_per_atom": -0.287, "structure_is_from": "our own calculations"}, {"formula": "Fe", "share_of_atoms": 0.056}], "energy_above_that_mixture_meV_per_atom": 168}, "notes_on_the_results": {"notes": ["The formation energy is relative to fcc Ca, ferromagnetic bcc Fe, α-Ga and graphite.", "In its magnetic order, a distortion strains the crystal by up to 1.3%, which is averaged out in the structure that is given.", "It has no gap, as the valence and conduction bands overlap, by at least 0.29 eV."]}, "run_times": {"relaxation_and_ground_state": ["The learned potential PET-OMat, first guess at the structure, which DFT may not use (6 atoms): 10 s on 4 vCPUs (AMD EPYC).", "r²SCAN single point, 19 runs: from 7 s (6 atoms, 392 k-points, light settings) to 22 s (6 atoms, 972 k-points, spin-polarised) on 4 vCPUs (AMD EPYC), summing to 4.0 min.", "r²SCAN single point, 6 runs (spin-polarised): from 10 s (12 atoms, 486 k-points) to 20 s (12 atoms, 500 k-points) on 16 vCPUs (AMD EPYC), summing to 81 s.", "r²SCAN relaxation, 4 runs (spin-polarised): from 8 s (6 atoms, 490 k-points, 6 steps) to 20 s (12 atoms, 245 k-points, 6 steps) on 16 vCPUs (AMD EPYC), summing to 56 s.", "r²SCAN single point with band energies, 4 runs (12 atoms, 500 k-points, spin-polarised): from 15 s (bands at 7 k-points) to 52 s (bands at 718 k-points) on 16 vCPUs (AMD EPYC), summing to 2.0 min.", "Together these used 85 vCPU-minutes."]}}